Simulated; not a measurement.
{"fragment": "HN(CH3)2", "formula": "C2H7N", "face": "Ir(111)", "about": "Part of a network of reactions for the thermal atomic layer deposition of Ir on itself. The slab was cut from the crystal at rev-vdW-DF2's lattice (a = 3.859 Å), and is 11.1 Å thick, with its lowest 67% of atoms held. In rev-vdW-DF2's tests of this slab with Cl, CO and an adatom, a finer k-mesh than the energies' moved an energy of adsorption by up to 0.02 eV (1.0%), a wider cell (where the site was the same) by 0.05 eV (2.3%), and more held layers by 0.06 eV (2.9%), where the percentages are of those energies' mean size.", "method": "Plane-wave PAW DFT. rev-vdW-DF2 made the structures and vibrations, from starts that learned potentials proposed, and r²SCAN+rVV10, optB88-vdW and RPBE are single points on those structures. optB88-vdW is close kin to rev-vdW-DF2, so their agreement shows little, and RPBE has no dispersion, so it binds large fragments too weakly. A star marks what is adsorbed. Each fragment is alone in its cell on a clean face, where a film that grows is crowded and rough. Energies are electronic, with no zero-point energy unless they say so. The slab is Ir96, with its lowest 64 atoms held, in a cell of 1.03 nm² by 27.5 Å, with a dipole correction. Its k-mesh is 2×2 shifted for structures and 3×3 shifted for energies, which are extrapolated from a Gaussian smearing of 0.2 eV. Each energy had a search for lower electronic states. rev-vdW-DF2's also tested for a magnet, and the other methods have spin only where it found one. Free molecules and solids were relaxed in rev-vdW-DF2 too, in cells and meshes of their own, and each method has one cutoff for them and the slab. Atoms count as bonded within 1.22 times the sum of their covalent radii plus 0.1 Å, and hollows of different stacking aren't told apart. Wavenumbers are with the slab held still, so by the reduced mass the stretch of a bond to one of its atoms is too low, by up to about half where that atom is much the lighter.", "search": "The learned potential PET-MAD relaxed 112 starts, which were made by docking it at random sites. It then tried 64 changes to the lowest. Another learned potential relaxed 144 more starts. DFT relaxed 2 of the proposed structures.", "known_errors": ["Against 9 binding energies of H, O and small molecules on Ru, Rh and Ir, derived from measurements, the mean absolute error was 0.33 eV (29% of the mean size) in rev-vdW-DF2, 0.49 (43%) in r²SCAN+rVV10, 0.33 (29%) in optB88-vdW and 0.29 (25%) in RPBE. In rev-vdW-DF2, all of them were too strong. RPBE's error is mostly that of NH₃ and two alkanes, which it binds too weakly or not at all. In rev-vdW-DF2, 7 differences between them of over 0.2 eV (0.61 on average) were 25% off, and 100% had the right sign. So rev-vdW-DF2 missed our pass mark (0.2 eV and 25%, with differences under 50% off and 85% right in sign). Trends between faces are barely tested. No measured case had a halogen, a precursor or a large ligand, or was on Mo or a compound.", "A random 75 early fragments were searched again, about three times as hard and from another seed. In rev-vdW-DF2 that found a state over 0.1 eV lower (3% of a mean formation energy) in 6 of them, by at most 0.8 eV. The larger ones among them had had about 50 to 65 starts on PET-MAD, where later ones have 112."], "adsorption_energy_eV": {"reaction": "HN(CH3)2(g) → HN(CH3)2*", "rev-vdW-DF2": -1.56, "r²SCAN+rVV10": -1.81, "optB88-vdW": -1.58, "RPBE": -0.54, "range": "1.27 eV, 93% of their mean size (0.25 eV without RPBE)", "signs": "agree"}, "formation_energy_eV": {"reaction": "2 CH4(g) + NH3(g) → HN(CH3)2* + 2 H2(g)", "rev-vdW-DF2": 0.33, "r²SCAN+rVV10": 0.3, "optB88-vdW": 0.3, "RPBE": 1.65, "range": "1.35 eV, 209% of their mean size (0.03 eV without RPBE)", "signs": "agree"}, "desorption": {"about": "Whole, by detailed balance with an ideal gas, assuming that every collision sticks with no barrier, on 15 sites a nm². It may react sooner. The adsorbate's atoms vibrate harmonically on a rigid slab, with imaginary modes and those under 50 cm⁻¹ raised to that, which understates the entropy of what is loosely bound.", "°C": [200, 300, 400], "rev-vdW-DF2_zero_point_change_on_adsorbing_eV": 0.08, "free_energy_of_adsorption_at_10_Pa_eV": {"rev-vdW-DF2": [-0.21, 0.05, 0.31], "r²SCAN+rVV10": [-0.46, -0.2, 0.06], "optB88-vdW": [-0.23, 0.03, 0.29], "RPBE": [0.8, 1.07, 1.33]}, "log10_rate_constant_per_s": {"rev-vdW-DF2": [1.8, 4.5, 6.3], "r²SCAN+rVV10": [-0.8, 2.3, 4.5], "optB88-vdW": [1.6, 4.3, 6.2], "RPBE": [12.6, 13.4, 13.9], "range": [13.4, 11.1, 9.4], "range_without_RPBE": [2.6, 2.2, 1.8]}}, "in_rev-vdW-DF2": {"bonded": "N to 1 Ir", "bonds_to_the_slab_Å": {"N5–Ir(s)": [2.19]}, "own_bonds_Å": {"C1–N5": 1.48, "N5–C7": 1.48}, "bader_charge_e": 0.22, "bader_charges_e": {"C1": 0.29, "N5": -0.92, "C7": 0.29}, "work_function_eV": {"clean": 5.75, "with_it": 4.51}, "d_band_centre_of_the_bonded_atoms_when_clean_eV": -2.13, "largest_move_of_a_slab_atom_Å": 0.12, "wavenumbers_cm-1": "59 86 95 219 254 276 294 400 460 873 984 1003 1015 1103 1170 1220 1373 1384 1401 1409 1426 1431 1434 2911 2915 2984 2986 3017 3019 3296", "structure_Å": "C1 0.00 0.00 2.99; H2 -0.05 1.09 2.83; H3 0.06 -0.22 4.07; H4 -0.90 -0.46 2.56; N5 1.20 -0.54 2.31; H6 1.19 -1.56 2.40; C7 2.43 -0.04 2.99; H8 2.51 1.05 2.83; H9 3.31 -0.53 2.56; H10 2.37 -0.26 4.07; Ir(s) 1.20 -0.40 0.12"}, "run_times": ["a search for a fragment's poses with the learned potential PET-MAD (106 atoms): 794 s on 16 vCPUs (AMD EPYC).", "relaxations with a learned potential, and not DFT (106 atoms): 8 s on one shared H100.", "rev-vdW-DF2 relaxation of a slab, 3 runs (96 to 106 atoms): 58 to 187 s each on 16 vCPUs (AMD EPYC).", "rev-vdW-DF2 single point on a slab, with a search for lower electronic states, 3 runs (96 to 106 atoms): 30 to 592 s each on 16 vCPUs (AMD EPYC).", "r²SCAN+rVV10 single point on a slab, with a search for lower electronic states, 2 runs (96 to 106 atoms): 206 to 340 s each on 16 vCPUs (AMD EPYC).", "optB88-vdW single point on a slab, with a search for lower electronic states, 2 runs (96 to 106 atoms): 52 to 70 s each on 16 vCPUs (AMD EPYC).", "RPBE single point on a slab, with a search for lower electronic states, 2 runs (96 to 106 atoms): 39 to 78 s each on 16 vCPUs (AMD EPYC).", "rev-vdW-DF2 force constants of an adsorbate by finite differences in the DFT code, 2 runs (106 atoms): 1,067 to 1,225 s each on 16 vCPUs (AMD EPYC)."]}